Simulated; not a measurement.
{"material": "amorphous SiO₂/largely crystalline HfO₂ with an oxide layer of 75% Ag and 25% Be", "family": "dipole layers between amorphous silica and largely crystalline hafnia", "design": {"dopant": "Be", "codopant": "Ag", "share": 75}, "added_cations_1e14_per_cm2": {"Ag": 5.44, "Be": 1.81}, "method": "Learned potentials made this structure. NEP89 quenched the two films, and PET-MAD relaxed them, and then, with every mass set to 25 u, melted the middle of the stack at 5000 K, held it at 3200 K for 4.5 ps, cooled it to 1400 K in 9 ps and then to 100 K, and relaxed it. r²SCAN at 500 eV (PAW, Γ point, dipole correction) then relaxed it for up to 12 steps, towards 0.12 eV/Å. Atoms tagged 0 stayed where the potentials put them, and those tagged 2 moved as one body. The undoped stacks' and crystalline oxides' values were calculated beforehand in the DFT code, with the same PAW files. A threshold shift is the vacuum step of a blank, which is the same stack with a layer of HfO₂, less this stack's.", "check_against_measurements": "This method missed its check: for six elements, differences between mean shifts were 0.32 V off, where 0.25 was allowed and predicting no change gives 0.44. That supports a large change's direction, and not its size. The other quantities are unchecked. No measured shift was compared for Ag. No measured shift was compared for Be.", "limits": "There is no silicon channel, gate metal or fixed charge, and the layer was put at the interface by hand. The potentials have no explicit long-range electrostatics. PET-MAD's energies favour large dipoles more than r²SCAN's do, so it probably exaggerates differences between layers. The slab's free faces can set its gap. The melt's height is fixed by an assumed volume for each oxide, which the added thickness mostly repeats.", "note": "This is one small glass. Its step scatters from glass to glass by 0.6 to 1.2 V, depending on the layer, so only the mean of many is a prediction. A state's shares are as the DFT code divides it among the atoms, and another division would give other shares.", "zero_of_the_shifts": "The blank only adds HfO₂ to HfO₂, which should shift nothing, yet its vacuum step lies 0.26 ± 0.05 V from that of the stack with no layer, for an unknown cause. So the zero of these shifts is unsure by about that much, and those from the blank were mostly more negative than the measured ones.", "threshold_shift_of_all_cells_V": {"mean": -0.872, "standard_error": 0.078, "cells": 122, "mean_from_the_stack_with_no_layer": -0.612}, "r2SCAN": {"vacuum_step_hafnia_less_silica_eV": -0.648, "slab_gap_eV": 2.634, "highest_filled_state_shares": {"O": 0.45, "Si": 0.02, "Hf": 0.01, "Ag": 0.52, "Be": 0.0}, "lowest_empty_state_shares": {"O": 0.4, "Si": 0.04, "Hf": 0.02, "Ag": 0.53, "Be": 0.0}, "threshold_shift_V": -1.192, "largest_force_left_eV_per_angstrom": 0.087, "dopants": {"Ag": {"effective_coordination_number": 2.54, "oxygen_bond_angstrom": 2.235, "share_of_its_oxygens_on_Si": 0.53, "share_of_its_oxygens_on_Hf": 0.6}, "Be": {"effective_coordination_number": 3.42, "oxygen_bond_angstrom": 1.608, "share_of_its_oxygens_on_Si": 0.17, "share_of_its_oxygens_on_Hf": 1.0}}, "Si_O_Si_bridges": 45, "oxygens_on_one_Si": 7, "O_O_bonds": 0}, "structure_from_the_learned_potentials": {"cell_angstrom": [10.5, 10.5, 29.0], "elements": "O Si O Si O O Si Si O Si O Si O O O O Si O O O O Si Si O O O Si O O O O O Si O O O O Si O O O O Si O O Si Si Si O O O Si O O Si O O O O O O Si Si O O O O O Si Si Si Si O Hf O O Hf O O O Hf Hf O O O Hf O Hf O Hf O O Hf O O O O Hf O O O O O Hf Hf O O Hf Hf O O Hf Hf O Hf O O Hf O O O O O O O O Hf O Hf O Hf O O O O O O Hf O O O Hf Hf Hf Ag O Be Ag Ag Be O Ag O Ag Ag O O", "tags": "0011100001111100010101111001100101010111011010111111001101100000000000111122222221121211112122221211111121212222222221211112222111221212111121111111111111111", "positions_angstrom": [[10.264, 2.8, 5.774], [2.263, 7.018, 7.318], [5.968, 7.605, 12.404], [8.019, 0.273, 13.817], [3.596, 6.701, 11.455], [3.798, 2.827, 8.563], [10.419, 5.594, 7.814], [8.931, 3.667, 6.283], [3.517, 6.931, 6.315], [4.713, 6.604, 12.663], [4.484, 0.905, 10.474], [3.931, 2.399, 10.121], [7.591, 3.727, 11.702], [4.173, 8.848, 10.199], [2.628, 7.058, 8.899], [5.298, 7.05, 8.139], [6.586, 6.3, 8.731], [7.823, 9.319, 13.092], [7.691, 7.498, 8.796], [8.326, 7.429, 11.216], [1.378, 5.684, 7.135], [7.188, 8.502, 11.878], [9.785, 0.686, 16.102], [8.99, 2.365, 10.162], [0.864, 0.452, 11.285], [4.754, 1.205, 6.622], [3.985, 2.627, 6.959], [6.58, 9.628, 10.894], [6.345, 7.763, 17.509], [5.816, 10.239, 8.592], [1.142, 0.468, 6.404], [6.004, 0.093, 17.688], [9.658, 3.0, 8.844], [5.073, 3.35, 10.776], [2.437, 2.69, 6.41], [9.175, 4.109, 13.759], [10.167, 6.987, 8.59], [6.178, 4.407, 11.28], [4.139, 6.916, 14.122], [6.694, 0.804, 14.604], [7.506, 3.908, 5.496], [1.657, 8.453, 10.897], [5.245, 10.035, 10.083], [3.308, 9.922, 7.714], [0.054, 2.856, 11.983], [5.055, 7.336, 6.552], [0.712, 9.665, 10.339], [9.058, 7.707, 9.652], [6.386, 5.611, 10.192], [8.453, 1.372, 12.683], [9.681, 9.108, 10.148], [9.29, 3.784, 15.323], [1.452, 8.335, 6.81], [1.031, 9.946, 8.811], [3.014, 7.738, 10.336], [2.442, 2.554, 10.723], [5.306, 8.948, 6.328], [7.928, 4.249, 16.092], [5.412, 5.096, 12.581], [5.923, 6.235, 5.686], [10.247, 4.506, 8.996], [1.723, 9.815, 7.389], [6.281, 4.722, 6.258], [6.855, 5.044, 7.747], [4.933, 3.802, 6.33], [8.547, 2.899, 7.665], [9.44, 5.187, 6.592], [0.447, 2.175, 8.259], [0.943, 2.064, 6.689], [4.836, 10.209, 7.287], [1.397, 1.924, 11.834], [8.916, 2.67, 11.806], [2.466, 4.953, 17.82], [0.762, 9.096, 18.108], [0.646, 6.421, 23.44], [0.64, 8.862, 23.502], [9.395, 2.475, 23.079], [2.391, 6.47, 21.482], [4.141, 6.42, 23.439], [2.392, 1.222, 21.498], [2.391, 7.716, 23.071], [4.177, 3.809, 17.799], [7.661, 0.046, 19.792], [9.392, 9.195, 21.688], [9.123, 10.279, 14.925], [5.894, 2.474, 23.079], [4.253, 0.038, 19.886], [5.955, 1.37, 19.374], [9.388, 8.288, 17.866], [2.416, 6.554, 19.29], [5.889, 6.474, 21.481], [0.207, 4.332, 16.012], [0.645, 5.057, 21.963], [2.392, 3.94, 21.682], [7.643, 8.863, 23.504], [0.643, 3.619, 23.498], [9.37, 5.409, 18.055], [9.392, 7.718, 23.072], [4.069, 7.916, 19.203], [7.58, 7.892, 19.7], [0.7, 7.859, 19.714], [4.16, 2.551, 19.403], [2.449, 2.173, 17.467], [9.376, 6.829, 19.436], [4.142, 10.309, 21.98], [0.546, 0.064, 19.679], [9.395, 6.47, 21.485], [0.518, 4.126, 18.094], [7.644, 10.31, 21.982], [5.894, 3.945, 21.684], [7.644, 1.177, 23.456], [2.393, 2.472, 23.08], [0.642, 10.309, 21.98], [9.396, 3.94, 21.68], [7.646, 5.057, 21.961], [0.646, 1.175, 23.456], [4.141, 8.861, 23.5], [9.388, 1.486, 19.377], [4.144, 1.175, 23.455], [7.616, 2.59, 19.69], [4.127, 5.4, 19.81], [0.812, 0.196, 16.446], [0.747, 2.589, 19.513], [5.894, 9.199, 21.692], [7.646, 3.62, 23.494], [5.893, 1.226, 21.498], [5.892, 7.717, 23.071], [9.01, 0.363, 17.539], [7.567, 9.204, 18.155], [3.738, 0.396, 15.807], [4.142, 5.056, 21.963], [2.392, 9.195, 21.689], [7.549, 5.364, 19.806], [9.394, 1.221, 21.499], [5.773, 5.133, 17.869], [7.641, 6.422, 23.434], [2.636, 10.142, 18.117], [2.404, 1.372, 19.351], [0.703, 5.328, 19.792], [6.097, 2.588, 17.687], [4.142, 3.618, 23.496], [7.656, 4.066, 18.181], [5.453, 1.345, 16.07], [5.823, 6.678, 19.273], [4.007, 8.958, 14.956], [4.507, 3.156, 15.883], [3.809, 9.408, 18.922], [1.466, 3.109, 14.738], [8.753, 5.906, 12.786], [2.44, 0.697, 16.708], [9.369, 2.906, 17.958], [6.78, 6.256, 15.875], [9.507, 2.144, 15.473], [4.017, 3.242, 13.678], [2.808, 6.596, 15.826], [2.224, 1.858, 13.204], [1.853, 7.548, 17.517]]}, "structure_after_r2SCAN": {"cell_angstrom": [10.5, 10.5, 29.0], "elements": "O Si O Si O O Si Si O Si O Si O O O O Si O O O O Si Si O O O Si O O O O O Si O O O O Si O O O O Si O O Si Si Si O O O Si O O Si O O O O O O Si Si O O O O O Si Si Si Si O Hf O O Hf O O O Hf Hf O O O Hf O Hf O Hf O O Hf O O O O Hf O O O O O Hf Hf O O Hf Hf O O Hf Hf O Hf O O Hf O O O O O O O O Hf O Hf O Hf O O O O O O Hf O O O Hf Hf Hf Ag O Be Ag Ag Be O Ag O Ag Ag O O", "tags": "0011100001111100010101111001100101010111011010111111001101100000000000111122222221121211112122221211111121212222222221211112222111221212111121111111111111111", "positions_angstrom": [[10.264, 2.8, 5.774], [2.263, 7.018, 7.318], [6.003, 7.559, 12.343], [8.057, 0.243, 13.67], [3.616, 6.675, 11.397], [3.798, 2.827, 8.563], [10.419, 5.594, 7.814], [8.931, 3.667, 6.283], [3.517, 6.931, 6.315], [4.73, 6.588, 12.599], [4.564, 0.927, 10.494], [3.935, 2.381, 10.109], [7.523, 3.684, 11.638], [4.126, 8.888, 10.211], [2.628, 7.058, 8.899], [5.298, 7.05, 8.139], [6.586, 6.3, 8.731], [7.866, 9.265, 13.008], [7.691, 7.498, 8.796], [8.367, 7.397, 11.17], [1.378, 5.684, 7.135], [7.209, 8.457, 11.815], [9.866, 0.688, 15.87], [9.07, 2.48, 10.228], [0.894, 0.364, 11.309], [4.754, 1.205, 6.622], [3.985, 2.627, 6.959], [6.593, 9.574, 10.841], [6.427, 7.844, 17.199], [5.816, 10.239, 8.592], [1.142, 0.468, 6.404], [6.05, 0.168, 17.422], [9.658, 3.0, 8.844], [4.994, 3.408, 10.762], [2.437, 2.69, 6.41], [9.121, 3.892, 13.412], [10.167, 6.987, 8.59], [6.16, 4.401, 11.249], [4.156, 6.94, 14.034], [6.715, 0.78, 14.411], [7.506, 3.908, 5.496], [1.609, 8.378, 10.883], [5.248, 10.03, 10.081], [3.308, 9.922, 7.714], [0.185, 2.78, 12.009], [5.055, 7.336, 6.552], [0.702, 9.625, 10.332], [9.066, 7.711, 9.621], [6.372, 5.626, 10.184], [8.521, 1.337, 12.584], [9.657, 9.123, 10.108], [9.345, 3.731, 15.029], [1.452, 8.335, 6.81], [1.031, 9.946, 8.811], [3.003, 7.737, 10.329], [2.444, 2.468, 10.683], [5.306, 8.948, 6.328], [7.99, 4.282, 15.738], [5.42, 5.091, 12.564], [5.923, 6.235, 5.686], [10.247, 4.506, 8.996], [1.723, 9.815, 7.389], [6.281, 4.722, 6.258], [6.855, 5.044, 7.747], [4.933, 3.802, 6.33], [8.547, 2.899, 7.665], [9.44, 5.187, 6.592], [0.447, 2.175, 8.259], [0.943, 2.064, 6.689], [4.836, 10.209, 7.287], [1.463, 1.822, 11.835], [9.003, 2.774, 11.926], [2.503, 5.02, 17.515], [0.794, 9.18, 17.88], [0.695, 6.541, 23.134], [0.69, 8.983, 23.195], [9.445, 2.595, 22.772], [2.441, 6.59, 21.175], [4.19, 6.54, 23.132], [2.442, 1.343, 21.191], [2.441, 7.836, 22.764], [4.239, 3.905, 17.475], [7.709, 0.161, 19.501], [9.441, 9.315, 21.382], [9.139, 10.238, 14.791], [5.944, 2.595, 22.773], [4.31, 0.145, 19.583], [6.012, 1.472, 19.082], [9.435, 8.367, 17.592], [2.463, 6.646, 19.002], [5.938, 6.594, 21.174], [0.223, 4.394, 15.638], [0.694, 5.178, 21.657], [2.442, 4.061, 21.376], [7.693, 8.983, 23.197], [0.692, 3.74, 23.192], [9.405, 5.512, 17.71], [9.442, 7.839, 22.765], [4.122, 8.016, 18.889], [7.611, 7.998, 19.417], [0.74, 7.964, 19.47], [4.203, 2.648, 19.068], [2.457, 2.211, 17.146], [9.415, 6.91, 19.127], [4.192, 10.43, 21.673], [0.603, 0.186, 19.407], [9.445, 6.591, 21.178], [0.547, 4.236, 17.77], [7.693, 10.431, 21.675], [5.944, 4.066, 21.378], [7.693, 1.298, 23.15], [2.443, 2.593, 22.773], [0.692, 10.43, 21.674], [9.446, 4.061, 21.374], [7.696, 5.177, 21.654], [0.696, 1.296, 23.15], [4.19, 8.981, 23.193], [9.447, 1.612, 19.094], [4.193, 1.295, 23.149], [7.671, 2.71, 19.382], [4.178, 5.505, 19.499], [0.889, 0.205, 16.159], [0.8, 2.714, 19.193], [5.943, 9.319, 21.386], [7.696, 3.74, 23.188], [5.943, 1.347, 21.191], [5.941, 7.837, 22.764], [9.118, 0.438, 17.322], [7.624, 9.293, 17.88], [3.774, 0.42, 15.566], [4.192, 5.177, 21.656], [2.441, 9.316, 21.382], [7.609, 5.469, 19.481], [9.443, 1.342, 21.192], [5.824, 5.222, 17.549], [7.69, 6.543, 23.128], [2.675, 10.209, 17.855], [2.451, 1.474, 19.049], [0.726, 5.435, 19.467], [6.153, 2.671, 17.383], [4.192, 3.738, 23.189], [7.697, 4.152, 17.864], [5.468, 1.381, 15.817], [5.868, 6.775, 18.959], [4.016, 8.969, 14.796], [4.528, 3.192, 15.597], [3.873, 9.508, 18.624], [1.726, 3.047, 14.733], [8.776, 5.827, 12.621], [2.479, 0.712, 16.448], [9.415, 3.003, 17.636], [6.964, 6.341, 15.594], [9.598, 2.125, 15.212], [4.077, 3.186, 13.361], [2.718, 6.593, 15.576], [2.353, 1.696, 13.161], [1.848, 7.613, 17.268]]}, "run_times": ["melt and quench of 2 cells with the learned potential PET-MAD, 64 runs (157 atoms): 2,013 to 5,368 s each on 4 vCPUs (AMD EPYC, Intel Xeon).", "r²SCAN relaxation, 124 runs (157 atoms): 107 to 749 s each on 16 vCPUs (AMD EPYC, Intel Xeon).", "HSE06 single point, 4 runs (157 atoms): 592 to 692 s each on 16 vCPUs (AMD EPYC)."]}